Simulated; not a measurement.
{"formula": "CaInMoF6", "space_group": "P-31c", "property": "phonon spectrum", "method": {"name": "harmonic phonons by finite displacements in r²SCAN+U", "program": "Our DFT code for the forces and phonopy 4.13 for the interpolation, with our own scripts for the force constants and sums", "known_error": "In our tests of r²SCAN, 11 of 136 crystals with a measured structure had an imaginary mode, and in 7 crystals whose lowest mode was at 20i to 73i cm⁻¹, VASP's lay within 9 cm⁻¹ of it."}, "notes": ["The LO–TO splitting is from Born charges and ε∞ found by perturbation theory in our DFT code with PBEsol+U, on the crystal as relaxed in PBEsol+U, with a U of 4.38 eV on Mo, so the longitudinal modes and the highest frequency are less sure than the rest.", "The optical frequencies at Γ are without the shift of the longitudinal modes.", "The zone's boundary is listed only where a wave doubles the cell.", "A negative frequency is an imaginary one.", "The remaining notes are on the crystal's structure and ground state.", "The gap in r²SCAN+U may be too narrow, but a U on Mo or W can also open a gap in a crystal that is really a metal.", "r²SCAN+U can choose the wrong magnetic order, or give one to a crystal that really has none."], "caution": "Some of these results are doubtful; see the notes after them.", "values": {"has_imaginary_modes": null, "highest_frequency_cm-1": 503, "optical_frequencies_at_gamma_cm-1": [41, 41, 49, 49, 50, 52, 60, 60, 81, 81, 100, 100, 103, 111, 111, 137, 144, 151, 162, 162, 165, 170, 170, 219, 219, 227, 227, 244, 244, 258, 258, 292, 306, 329, 329, 335, 335, 339, 339, 396, 396, 405, 405, 412, 417, 417, 428, 428, 489, 489, 493], "highest_longitudinal_frequency_at_gamma_cm-1": 503, "frequencies_at_zone_boundary_cm-1": {"M": [-11, 18, 28, 37, 49, 49, 51, 53, 54, 59, 63, 65, 93, 103, 110, 115, 128, 131, 133, 135, 142, 143, 160, 162, 164, 166, 196, 201, 222, 229, 255, 266, 271, 275, 288, 298, 324, 330, 335, 336, 340, 357, 398, 398, 410, 412, 414, 423, 425, 439, 452, 485, 495, 502], "A": [24, 24, 24, 24, 33, 33, 57, 57, 57, 57, 79, 79, 101, 101, 106, 106, 106, 106, 141, 141, 162, 162, 166, 166, 166, 166, 222, 222, 222, 222, 252, 252, 252, 252, 306, 306, 332, 332, 332, 332, 339, 339, 400, 400, 400, 400, 423, 423, 423, 423, 489, 489, 493, 493], "L": [24, 24, 34, 34, 43, 43, 51, 51, 54, 54, 67, 67, 99, 99, 114, 114, 131, 131, 135, 135, 138, 138, 160, 160, 166, 166, 199, 199, 225, 225, 262, 262, 272, 272, 292, 292, 330, 330, 333, 333, 350, 350, 401, 401, 409, 409, 416, 416, 431, 431, 473, 473, 496, 496]}, "dispersion_cm-1": {"(ζ, 0, 0)": {"ζ = 0": [0, 0, 0, 41, 41, 49, 49, 50, 52, 60, 81, 81, 81, 100, 100, 103, 111, 111, 137, 144, 151, 162, 165, 167, 170, 170, 219, 220, 227, 227, 244, 251, 258, 258, 292, 306, 329, 335, 335, 339, 339, 353, 396, 397, 405, 405, 412, 417, 428, 428, 489, 489, 493, 503], "ζ = 1/4*": [4, 18, 31, 39, 49, 50, 54, 57, 58, 60, 74, 79, 86, 86, 98, 104, 113, 121, 133, 141, 141, 157, 164, 169, 173, 173, 207, 209, 221, 223, 255, 260, 262, 262, 291, 302, 331, 332, 332, 334, 343, 354, 399, 399, 400, 410, 413, 425, 427, 442, 465, 489, 492, 502], "ζ = 1/2": [-11, 18, 28, 37, 49, 49, 51, 53, 54, 59, 63, 65, 93, 103, 110, 115, 128, 131, 133, 135, 142, 143, 160, 162, 164, 166, 196, 201, 222, 229, 255, 266, 271, 275, 288, 298, 324, 330, 335, 336, 340, 357, 398, 398, 410, 412, 414, 423, 425, 439, 452, 485, 495, 502]}, "(ζ, ζ, 0)": {"ζ = 0": [0, 0, 0, 41, 41, 49, 49, 50, 52, 60, 81, 81, 81, 100, 100, 103, 111, 111, 137, 144, 151, 162, 165, 167, 170, 170, 219, 220, 227, 227, 244, 251, 258, 258, 292, 306, 329, 335, 335, 339, 339, 353, 396, 397, 405, 405, 412, 417, 428, 428, 489, 489, 493, 503], "ζ = 1/3*": [38, 38, 40, 44, 44, 50, 51, 51, 58, 58, 60, 62, 101, 104, 104, 105, 121, 121, 134, 134, 141, 147, 147, 164, 187, 187, 191, 191, 212, 215, 266, 266, 267, 286, 289, 289, 330, 330, 334, 342, 342, 343, 395, 402, 402, 413, 413, 413, 436, 458, 458, 470, 496, 496], "ζ = 1/2": [-11, 18, 28, 37, 49, 49, 51, 53, 54, 59, 63, 65, 93, 103, 110, 115, 128, 131, 133, 135, 142, 143, 160, 162, 164, 166, 196, 201, 222, 229, 255, 266, 271, 275, 288, 298, 324, 330, 335, 336, 340, 357, 398, 398, 410, 412, 414, 423, 425, 439, 452, 485, 495, 502]}, "(0, 0, ζ)": {"ζ = 0": [0, 0, 0, 41, 41, 49, 49, 50, 60, 60, 67, 81, 100, 100, 103, 105, 111, 111, 144, 144, 151, 162, 162, 165, 170, 170, 219, 219, 227, 227, 244, 244, 258, 258, 306, 306, 329, 329, 335, 335, 339, 339, 396, 396, 405, 405, 417, 417, 428, 428, 487, 489, 489, 493], "ζ = 1/4*": [12, 12, 18, 35, 35, 45, 53, 53, 59, 59, 71, 83, 102, 102, 102, 104, 110, 110, 142, 143, 156, 163, 163, 165, 169, 169, 220, 220, 225, 225, 247, 247, 256, 256, 306, 306, 330, 330, 334, 334, 339, 339, 397, 397, 403, 403, 419, 419, 427, 427, 488, 489, 490, 494], "ζ = 1/2": [24, 24, 24, 24, 33, 33, 57, 57, 57, 57, 79, 79, 101, 101, 106, 106, 106, 106, 141, 141, 162, 162, 166, 166, 166, 166, 222, 222, 222, 222, 252, 252, 252, 252, 306, 306, 332, 332, 332, 332, 339, 339, 400, 400, 400, 400, 423, 423, 423, 423, 489, 489, 493, 493]}}, "density_of_states": {"bin_width_cm-1": 40, "percent_of_modes": [7, 15, 9, 11, 7, 6, 7, 4, 11, 3, 11, 3, 5], "percent_imaginary": "<0.1"}, "mean_frequency_cm-1": null, "zero_point_energy_meV_per_atom": null, "vibrational_entropy_J_per_K_mol_atoms": null, "isochoric_heat_capacity_J_per_K_mol_atoms": null}, "structure": {"cell": {"a": 5.905, "c": 11.023}, "sites": [["Ca", "2c", "1/3", "2/3", 0.25], ["In", "2b", 0, 0, 0], ["Mo", "2d", "2/3", "1/3", 0.25], ["F", "12i", 0.0244, 0.3808, 0.6505]], "relaxed_in": "r²SCAN+U (U = 2.7 eV on Mo)", "starting_structure": "a calculated one from the Alexandria database"}, "ground_state": {"method": "r²SCAN+U", "program": "our DFT code", "energy_above_hull_meV_per_atom": 93, "magnetic_order": "ferromagnetic", "kind_of_order_is_decided_in_this_method": false}, "notes_on_the_results": {"notes": ["The force constants are from frozen waves at 4 distinct wavevectors, on a superlattice that is at least 11 Å across. One more wave was calculated, where the interpolation was imaginary.", "It isn't settled whether any mode is imaginary. The lowest calculated mode is 11i cm⁻¹ at M. That mode's stiffness is within the calculation's noise of zero. It has 44% of its kinetic energy on In, 31% on F and 22% on Ca. Ca moves furthest.", "The sums over the modes don't count as values, since they need every mode to be real, which is in doubt. With every imaginary mode taken as a real one of the same size, the sums over the zone give a mean frequency of 226 cm⁻¹, a zero-point energy of 42.1 meV per atom, and at 298 K an entropy of 31.8 and a heat capacity of 21.9 J/(K·mol of atoms). The lowest gap in the spectrum runs from 229 to 244 cm⁻¹.", "The forces are those of its calculated ferromagnetic order at 0 K.", "The dispersion's lines are in the reciprocal axes of the conventional cell, and run from Γ up to the wave that doubles the primitive cell. A point with * is interpolated, which is least sure for the lowest branches, and can make a real mode imaginary. At ζ = 0 the longitudinal modes have their shift for that direction. Here the interpolation may well make the lowest modes too soft.", "The remaining notes are on the crystal's structure and ground state.", "The lowest calculated mixture of competing phases rests on the fitted energy of Mo, with which that metal's compounds are usually off by 0.1 eV for each of its atoms, and seldom by over 0.3. Alloys and other metal-rich compounds of Mo are left out in r²SCAN+U, and one of them might lower the mixture.", "The magnetic order is undecided, since the lowest states are too close to rank with confidence.", "The gap depends on the order: in r²SCAN+U and on the same k-points, another state, with opposed spins and no net moment, has a gap that is 0.25 eV wider."]}, "run_times": {"this_property": ["Our DFT code, r²SCAN+U single point, 2 runs (18 atoms, spin-polarised): 23 s (50 k-points) and 25 s (32 k-points) on 4 vCPUs (AMD EPYC).", "Our DFT code, r²SCAN+U single point, 62 runs (spin-polarised): from 11 s (18 atoms, 32 k-points) to 2.1 min (90 atoms, 10 k-points) on 16 vCPUs (AMD EPYC), summing to 47 min.", "Our DFT code, PBEsol+U single point (18 atoms, 32 k-points, spin-polarised): 14 s on 4 vCPUs (AMD EPYC).", "Our DFT code, PBEsol+U relaxation (18 atoms, 32 k-points, spin-polarised, 7 steps): 27 s on 4 vCPUs (AMD EPYC).", "Our DFT code, PBEsol+U relaxation (18 atoms, 150 k-points, spin-polarised, 2 steps): 14 s on 16 vCPUs (AMD EPYC).", "Our DFT code, PBEsol+U single point with band energies, 3 runs (18 atoms, 150 k-points, spin-polarised): from 11 s (bands at 12 k-points) to 18 s (bands at 42 k-points) on 16 vCPUs (AMD EPYC), summing to 46 s.", "Our DFT code, PBEsol+U DFPT permittivity and Born charges with their ground state (18 atoms, 32 k-points, further k-points of its own for the field's response, spin-polarised): 31 s on 16 vCPUs (AMD EPYC).", "phonopy, phonon spectrum and thermal properties from given force constants (18 atoms): 5 s on 4 vCPUs (AMD EPYC).", "phonopy, phonon density of states from given force constants (18 atoms): 3 s on 4 vCPUs (AMD EPYC).", "phonopy, phonon dispersion from given force constants (18 atoms): 2 s on 4 vCPUs (AMD EPYC).", "Together these used 13 vCPU-hours."]}}